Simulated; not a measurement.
{"formula": "Ba3SrGe2", "space_group": "Ibam", "property": "Seebeck coefficient against doping and temperature", "of": {"carriers": "holes"}, "method": {"name": "Boltzmann equation at a constant relaxation time, on HSE06's bands with spin–orbit coupling, as our own script fitted them to its levels and r²SCAN's", "program": "The DFT code and BoltzTraP2 26.3.1", "known_error": "In our tests on five undoped semimetals at 300 K, it had the wrong sign in two, and missed the measured coefficients by 8 to 79 μV/K, while it gave another, Fe₂VAl, a false gap of about 1 eV. In later tests with the DFT code on ScAs and WSi₂, whose bands overlap by over 1 eV, it had the right signs, and missed their small coefficients by up to 7 μV/K. In our tests on 16 doped crystals with gaps under 1 eV in r²SCAN, it missed 66 measured coefficients by 20 μV/K in the median, and nine in ten by under 70. Our checks add no k-points between the lines that a note describes, so a value can occasionally be off by several times what they show, above all where many bands cross near an edge, as in a supercell."}, "notes": ["The undoped values hang on the gap, and the coefficient above all on the assumption that electrons and holes have the same relaxation time. At 300 K they hold only for a perfect crystal, since a real one's defects can outnumber so few carriers.", "Each mass is that of one parabolic band with as many holes and the same conductivity or Seebeck coefficient. Those are of the holes alone, and count the undoped crystal's own among them.", "The values without an axis are for grains of all orientations side by side.", "While one sign of carrier conducts, the coefficient depends on how the relaxation time changes with energy, and not on its length. The second set of values has scattering in proportion to the density of states, which in doped crystals missed measurements by more, nearly always falling short, and sometimes had the wrong sign.", "Doping only moves the Fermi level in the static crystal's bands, which is crude at 10²¹ per cm³. Phonon drag and polarons are left out, and whether the crystal can be so doped or so heated isn't calculated."], "caution": "Some of these results are doubtful; see the notes after them.", "values": {"net_doping_per_cm3": [1e+18, 1e+19, 1e+20, 1e+21], "seebeck_coefficient_microvolt_per_K": {"300 K": [389, 219, 106, 25], "600 K": [10, 304, 177, 48], "900 K": [-33, 112, 217, 72]}, "seebeck_coefficient_with_scattering_by_density_of_states_microvolt_per_K": {"300 K": [283, 119, 51, 1], "600 K": [-182, 119, 95, 1], "900 K": [-140, -95, 107, 10]}, "seebeck_coefficient_by_axis_microvolt_per_K": {"a": {"300 K": [394, 224, 109, 28], "600 K": [3, 308, 180, 51], "900 K": [-28, 116, 221, 73]}, "b": {"300 K": [418, 238, 104, 3], "600 K": [165, 326, 169, 22], "900 K": [null, 166, 206, 55]}, "c": {"300 K": [376, 208, 104, 28], "600 K": [-15, 293, 175, 52], "900 K": [-49, 93, 216, 76]}}, "conductivity_over_relaxation_time_1e18_per_ohm_m_s": {"300 K": [0.07, 0.64, 5.4, 39], "600 K": [0.26, 0.6, 5.2, 36], "900 K": [1.1, 1.1, 4.8, 32]}, "conductivity_over_relaxation_time_by_axis_1e18_per_ohm_m_s": {"a": {"300 K": [0.094, 0.86, 7.7, 60], "600 K": [0.37, 0.84, 7.5, 55], "900 K": [1.6, 1.6, 6.9, 49]}, "b": {"300 K": [0.024, 0.24, 2.2, 12], "600 K": [0.071, 0.23, 2.1, 11], "900 K": [0.31, 0.36, 1.8, 9.7]}, "c": {"300 K": [0.093, 0.82, 6.4, 46], "600 K": [0.33, 0.72, 6.1, 43], "900 K": [1.4, 1.4, 5.6, 38]}}, "undoped_seebeck_coefficient_microvolt_per_K": {"300 K": -205, "600 K": -94, "900 K": -49}, "undoped_seebeck_coefficient_with_scattering_by_density_of_states_microvolt_per_K": {"300 K": -361, "600 K": -208, "900 K": -142}, "undoped_seebeck_coefficient_by_axis_microvolt_per_K": {"a": {"300 K": -224, "600 K": -101, "900 K": -45}, "b": {"300 K": 15, "600 K": 54, "900 K": null}, "c": {"300 K": -220, "600 K": -114, "900 K": -64}}, "undoped_conductivity_over_relaxation_time_1e18_per_ohm_m_s": {"300 K": 0.0093, "600 K": 0.27, "900 K": 1.1}, "undoped_conductivity_over_relaxation_time_by_axis_1e18_per_ohm_m_s": {"a": {"300 K": 0.013, "600 K": 0.39, "900 K": 1.6}, "b": {"300 K": 0.002, "600 K": 0.067, "900 K": 0.31}, "c": {"300 K": 0.013, "600 K": 0.36, "900 K": 1.4}}, "undoped_carriers_of_each_sign_per_cm3": {"300 K": 3.8e+16, "600 K": 1.5e+18, "900 K": 8e+18}, "fermi_level_below_the_valence_band_top_eV": {"300 K": [-0.05, 0.02, 0.13, 0.39], "600 K": [-0.13, -0.05, 0.1, 0.38], "900 K": [-0.16, -0.12, 0.05, 0.35]}, "conductivity_mass_in_electron_masses": {"300 K": [0.4, 0.44, 0.52, 0.72], "600 K": [0.5, 0.51, 0.54, 0.77], "900 K": [0.57, 0.57, 0.6, 0.88]}, "seebeck_mass_in_electron_masses": {"300 K": [0.46, 0.53, 0.83, 0.85], "600 K": [0.71, 0.73, 0.84, 0.82], "900 K": [0.82, 0.82, 0.86, 0.83]}, "highest_power_factor_over_relaxation_time_1e10_W_per_m_K2_s": {"300 K": 6.3, "600 K": 18, "900 K": 27}, "doping_at_that_power_factor_per_cm3": {"300 K": 1e+20, "600 K": 2e+20, "900 K": 3e+20}, "seebeck_coefficient_at_that_power_factor_microvolt_per_K": {"300 K": 91, "600 K": 131, "900 K": 152}, "with_a_coefficient_of_at_least_100_microvolt_per_K": {"highest_power_factor_over_relaxation_time_1e10_W_per_m_K2_s": {"300 K": 6.2}, "doping_at_that_power_factor_per_cm3": {"300 K": 1e+20}, "seebeck_coefficient_at_that_power_factor_microvolt_per_K": {"300 K": 101}}, "gap_of_these_bands_eV": 0.24}, "structure": {"cell": {"a": 7.678, "b": 16.413, "c": 7.502}, "sites": [["Ba", "4a", 0, 0, 0.25], ["Ba", "8j", 0.2177, 0.311, 0], ["Sr", "4b", 0.5, 0, 0.25], ["Ge", "8j", 0.2341, 0.6165, 0]], "relaxed_in": "r²SCAN", "starting_structure": "a calculated one from the Alexandria database"}, "ground_state": {"method": "r²SCAN", "program": "dft", "energy_above_hull_meV_per_atom": 54, "magnetic_order": "none"}, "notes_on_the_results": {"notes": ["The bands are r²SCAN's, corrected by a fit to HSE06's own levels at 46 k-points. Near the edges the fit misses a point that is left out of it by about 9 meV, on average.", "The bands have a gap of 0.24 eV, against a gap of 0.08 eV in r²SCAN with spin–orbit coupling. HSE06 was made self-consistent on a thin k-mesh, which can widen a narrow gap by about 0.05 eV.", "Within 0.3 eV of their top, the valence bands have maxima at Γ (one valley) and at Γ (one valley, 0.09 eV lower).", "The sums count the calculated bands' states within 1.2 eV of the band edges, with BoltzTraP2's limit on the Fermi function's argument (fd._FD_XMAX) set to 60. For the second set, our script finds the mean squared velocity at each energy in bins of 0.005 meV, on up to eight randomly shifted k-meshes.", "BoltzTraP2 interpolated the bands from 296 k-points that symmetry leaves distinct, and misses further points near the edges by about 2 meV. The crystal's lattice planes lie up to 8.2 Å apart, so each k-point near a band edge was put on a line of 12 across the zone, at right angles to those planes. As a check, the sums were repeated with lines of half as many, and with a Fourier series that is smoother from one line to the next, and on a coarser mesh of the interpolated bands, each time with other random shifts. That changes the given tables of Seebeck coefficients and conductivities by 3% or less, with a coefficient's size taken as at least 86 μV/K and at most 500. Any that it changes by over 5%, or doesn't give, is null, as is an axis's coefficient wherever its conductivity is. So is any mass or power factor that rests on one, or itself changes by over 10%, or whose best doping isn't settled.", "The undoped crystal's own electrons and holes change the coefficient by 10 μV/K or more up to 10¹⁹ per cm³ at 600 K and up to 10¹⁹ at 900 K, and the second set's often at heavier doping and lower temperature too. Those values, of which some even have their sign reversed, hang on the gap, and on giving electrons and holes the same relaxation time.", "The highest power factor is sought among the dopings of 10¹⁷ to 10²¹ per cm³ that give the coefficient the carriers' own sign, and leave the Fermi level within 0.5 eV of the gap. At 300 K its coefficient is under 100 μV/K in size, so the carriers' own conduction of heat would leave a poor thermoelectric.", "The remaining notes are on the crystal's structure and ground state.", "In r²SCAN, a gap as narrow as this crystal's is often half the real one, or less."]}, "run_times": {"this_property": ["r²SCAN+SOC single point with band energies, 6 runs (12 atoms, 48 k-points): from 22 s (bands at 4 k-points) to 88 s (bands at 53 k-points) on 16 vCPUs (Intel Xeon), summing to 4.5 min.", "Gaussian-process model of a hybrid's correction to the bands, 4 runs: 1 to 2 s each on 4 vCPUs (AMD EPYC), summing to 7 s.", "HSE06+SOC single point with band energies, 3 runs (12 atoms, 9 k-points, light settings): from 2.3 min to 3.5 min (both of those: bands at 12 k-points) on 32 vCPUs (Intel Xeon), summing to 9.3 min.", "r²SCAN+SOC single point with band energies, 2 runs (12 atoms, 48 k-points, bands at 91 k-points): 71 to 80 s each on 16 vCPUs (Intel Xeon).", "BoltzTraP2, band interpolation and Boltzmann transport, 4 runs (12 atoms, 15 bands): from 11 s to 42 s (both of those: 296 irreducible k-points) on 4 vCPUs (AMD EPYC), summing to 94 s.", "BoltzTraP2, band interpolation and search for valleys (12 atoms, 15 bands, 120 irreducible k-points): 4 s on 4 vCPUs (AMD EPYC).", "Together these used 7.0 vCPU-hours."]}}